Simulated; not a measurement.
{"formula": "Ag2V3SeS6", "space_group": "Amm2", "property": "magnetic ground state among collinear orders", "method": {"name": "r²SCAN", "program": "dft", "known_error": "On metals of V to Ni other than oxides and halides in our tests, it told rightly whether a magnet has a net moment or is an antiferromagnet in 82 of 96, made strong magnets' net moments 14% too large on average, and gave moments to 13 of 22 that have no magnetic order. Its competing phases and elements may have used one too. Put on one zero, their energies agreed within 0.13 meV per atom in nine of ten, but about one magnetic run in fifty ended in another state."}, "notes": ["The moments are spins alone, and a site's is that within a sphere whose radius is about 0.4 of its atom's shortest bond.", "A label such as V1 counts that element's sites, in the structure's order.", "Plain r²SCAN's moments in the antiferromagnetic metals that we tested were about right where the measured ones are large, but 1 to 2 μB too high where those are about 2 μB or less. Plain r²SCAN also gives moments, small or large, to many metals that have no magnetic order."], "caution": "Some of these results are doubtful; see the notes after them.", "values": {"magnetic_order": "antiferromagnetic", "kind_of_order_is_decided_in_this_method": true, "net_moment_μB_per_formula_unit": 0.0, "site_moments_μB": {"V1": [0.72, -0.72], "V2": [0.9, -0.9], "S1": [0.05, -0.05]}, "list_of_orders": [{"order": "spins opposed in 2/3 of the V–V pairs at 3.17 Å, 2/3 at 3.21 Å and 2/3 at 5.52 Å (0.4 μB on V)", "energy_meV_per_magnetic_atom": -4.3}, {"order": "spins opposed in 2/3 of the V–V pairs at 3.17 Å, 2/3 at 3.21 Å and 2/3 at 5.52 Å (0.2 to 0.5 μB on V)", "energy_meV_per_magnetic_atom": -3.9}, {"order": "no moments", "energy_meV_per_magnetic_atom": 0}, {"order": "the ground state's order (spins opposed in 2/3 of the V–V pairs at 3.17 Å, none at 3.21 Å and 2/3 at 5.52 Å)", "energy_meV_per_magnetic_atom": 0.2}]}, "structure": {"cell": {"a": 7.806, "b": 9.693, "c": 5.603}, "sites": [["Ag", "4d", 0, 0.164, 0], ["V", "2b", 0.5, 0, 0.103], ["V", "4e", 0.5, 0.1714, 0.6058], ["Se", "2a", 0, 0, 0.4332], ["S", "4c", 0.3205, 0, 0.4378], ["S", "8f", 0.3137, 0.166, 0.9388]], "relaxed_in": "r²SCAN", "starting_structure": "a calculated one, made by putting other elements into a structure from the Materials Project or the Crystallography Open Database and relaxing it with the learned potential PET-OMat"}, "ground_state": {"method": "r²SCAN", "program": "dft", "energy_above_hull_meV_per_atom": 4}, "notes_on_the_results": {"notes": ["By their coarse meshes of k-points, the list's energies can be several meV off.", "The crystal's relaxation began in space group P-62m with 12 atoms in the primitive cell, and didn't keep that symmetry.", "Spins are opposed in all of the V1–V2 pairs at 3.18 Å and in all of the V2–V2 pairs at 3.19 Å. The spins form (010) layers 1.7 Å apart, three up and three down. In the usual hexagonal axes of the undistorted crystal, they are (100) layers. DFT often gives a metal weak moments that the real one lacks, so this one's may not be real.", "This is the lowest state found from eight collinear starts. The list's distances and energies, per V, are from rougher runs with fewer k-points, on the structure relaxed from parallel spins. With the two compared states relaxed and with the full k-points, this state lies 23 meV per V below the state without moments. The order that is lowest in the list has no final run to set against this one, so the pattern of the opposed spins is in doubt. The list leaves out further states, from +0.9 up.", "This order ends lower than in the list, after a relaxation that strains the crystal by up to 1.5% and shifts atoms by up to 0.29 Å.", "The ground state's bands, in r²SCAN, touch or overlap only slightly, and that functional can close a real gap."]}}